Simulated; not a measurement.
{"formula": "La2RhAu3Zn4", "space_group": "P-4m2", "property": "plasma frequency and Fermi velocity", "method": {"name": "r²SCAN", "program": "The DFT code and BoltzTraP2 26.3.1", "known_error": "In our tests on 28 metals, its plasma frequencies missed the measured ones by 13% in the median and were mostly too high, most of all in the magnets Fe and FeSn, at 1.7 and 2.6 times the measured."}, "notes": ["BoltzTraP2 interpolated the bands from 654 irreducible k-points. The sums over the Fermi surface are at 300 K, without spin–orbit coupling. The plasma frequency is Drude's, unscreened. All electrons are taken to have one mean free path λ, which isn't calculated. Correlations that make electrons heavier are left out."], "structure": {"cell": {"a": 4.279, "c": 10.925}, "sites": [["La", "2g", 0, 0.5, 0.2407], ["Rh", "1a", 0, 0, 0], ["Au", "1b", 0.5, 0.5, 0], ["Au", "2g", 0, 0.5, 0.6387], ["Zn", "1c", 0.5, 0.5, 0.5], ["Zn", "1d", 0, 0, 0.5], ["Zn", "2g", 0, 0.5, 0.874]], "relaxed_in": "r²SCAN", "starting_structure": "a calculated one from the Alexandria database"}, "values": {"plasma_frequency_eV": 4.13, "rms_fermi_velocity_1e5_m_per_s": 4.97, "resistivity_times_mean_free_path_1e-16_ohm_m2": 15.6, "lowest_plasma_frequency_eV": 3.74, "highest_plasma_frequency_eV": 4.32, "resistivity_times_mean_free_path_along_best_axis_1e-16_ohm_m2": 13.8, "resistivity_times_mean_free_path_along_worst_axis_1e-16_ohm_m2": 21.2}, "ground_state": {"method": "r²SCAN", "program": "dft", "energy_above_hull_meV_per_atom": 50, "magnetic_order": "none"}, "notes_on_the_results": {"notes": ["The plasma frequency is 4.32 eV in the ab plane and 3.74 along c, with a root mean square of 4.13. On their own k-mesh, these sums have 0.53 states per eV and atom at the Fermi level.", "The resistivity times λ is 13.8 × 10⁻¹⁶ Ω m² in the ab plane and 21.2 along c, with a harmonic mean of 15.6."]}, "run_times": {"this_property": ["r²SCAN single point with band energies (10 atoms, 256 k-points, bands at 50 k-points): 29 s on 4 vCPUs (AMD EPYC).", "r²SCAN single point with band energies, 6 runs (10 atoms, 256 k-points): from 13 s (bands at 105 k-points) to 34 s (bands at 320 k-points) on 16 vCPUs (AMD EPYC), summing to 2.5 min.", "BoltzTraP2, band interpolation and Boltzmann transport, 4 runs (10 atoms, 10 bands): from 5 s (252 irreducible k-points) to 9 s (654 irreducible k-points) on 4 vCPUs (AMD EPYC), summing to 27 s.", "Together these used 44 vCPU-minutes."]}}